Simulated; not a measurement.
{"material": "amorphous Al₆₉Si₃₁ oxide", "family": "silicate glasses and oxynitrides", "design": {"base": "Al", "second": "Si", "second_percent": 31, "third": null, "third_percent": 0, "fourth": null, "fourth_percent": 0, "nitrogen": 0}, "nominal_atomic_percent": {"Al": 25.99, "O": 62.34, "Si": 11.68}, "method": "One cell of this glass, which learned potentials quenched from the melt and DFT then relaxed. One cell's values scatter about the glass's. Springs kept the hot anions from pairing. So fast a quench leaves more disorder than a real glass has, and the composition may really crystallise or unmix. VASP then calculated the cells in r²SCAN+rVV10 at one k-point, without spin. A cell counts as relaxed if no force is over 0.15 eV/Å. A learned potential proposes how the ions follow a strain or a field, and directions in which it slides are pinned. That can leave one cell's modulus a fifth too high. The moduli are Voigt's averages, an upper bound. Neighbours are counted within 1.32 times the cation's usual distance to its three nearest anions, and their means are over the cations. The mean bond length averages each kind of bond's median. The formation energy is from the elements' crystals and molecules, whose runs had their own cutoff and k-meshes, with no correction. The electrons' responses are plain r²SCAN's. The spectrum is of independent electrons on a finer mesh, with the empty bands raised by HSE06's shift. Tauc's line is fitted where α is 30,000 to 200,000 per cm, and no gap is given where it ends well below the cells' lowest transitions. The index is at 633 nm, from ε∞ in a finite field, with that spectrum's dispersion.", "check_against_measurements": {"summary": "Against measurements on dense films and bulk glasses of oxides and oxynitrides, this method's mean error, and its root-mean-square error in a change, were: density 1% low and 5% (45 cases); Young's modulus 18% low and 21% (29 cases); index 1% high and 3% (34 cases); dielectric constant κ 3% low and 37% (76 cases); Tauc gap 13% low and 23% (31 cases, and 1 with no value). Over amorphous materials of all sorts, they were 1% high and 2% for 50 bond lengths, and 1% high and 13% for 53 coordination numbers. No formation energy or thermal conductivity was compared.", "properties": {"density": {"bar": "met", "least_change_taken_as_resolved": "12%"}, "Young's modulus": {"bar": "missed, with an error in a change of 21% (23% among films), against a bar of 11% and 64% for predicting no change", "least_change_taken_as_resolved": "26%"}, "refractive index": {"bar": "missed, with an error in a change of 4.1% among films, against a bar of 3.5% and 19% for predicting no change", "least_change_taken_as_resolved": "7%"}, "dielectric constant κ": {"bar": "missed, with an error in a change of 37% (45% among films), against a bar of 15% and 90% for predicting no change", "least_change_taken_as_resolved": "57%"}, "Tauc gap": {"bar": "missed, with an error in a change of 23%, against a bar of 9% and 39% for predicting no change", "least_change_taken_as_resolved": "26%"}, "mean bond length": {"bar": "missed, with an error in a change of 2.7% among films, against a bar of 2% and 22% for predicting no change", "least_change_taken_as_resolved": "4%"}, "mean coordination number": {"bar": "missed, with an error in a change of 13% (15% among films), against a bar of 10% and 69% for predicting no change", "least_change_taken_as_resolved": "17%"}}}, "atoms_in_the_cell": {"Al": 26, "O": 63, "Si": 12}, "density_g_per_cm3": 2.843, "youngs_modulus_gpa": 92.261, "mean_coordination": 4.316, "mean_bond_length_angstrom": 1.754, "formation_energy_ev_per_atom": -3.094, "static_dielectric_constant": 7.887, "refractive_index": 1.606, "tauc_gap_ev": 6.003, "bulk_modulus_gpa": 74.621, "shear_modulus_gpa": 35.652, "electronic_dielectric_constant": 2.545, "hse06_gap_between_levels_at_gamma_ev": 5.592, "failures": [], "structure_from_the_learned_potential": {"cubic_cell_side_angstrom": 10.619, "positions_angstrom": {"Al": [[1.962, 0.193, 2.344], [0.116, 7.965, 3.208], [9.917, 10.476, 2.819], [1.076, 9.4, 5.33], [9.358, 5.686, 4.892], [7.636, 6.084, 6.914], [6.851, 3.436, 5.248], [5.895, 10.41, 9.399], [2.017, 3.965, 10.037], [6.3, 9.208, 6.967], [6.056, 7.962, 1.138], [7.833, 0.988, 7.291], [1.33, 6.892, 0.48], [0.28, 2.954, 1.88], [0.864, 8.555, 8.069], [5.015, 2.178, 6.78], [9.639, 4.395, 10.05], [8.155, 1.673, 10.353], [4.372, 5.326, 5.242], [3.707, 10.025, 7.348], [6.815, 3.806, 0.751], [1.996, 0.676, 9.534], [2.456, 1.497, 5.197], [8.52, 8.751, 5.471], [1.774, 6.41, 5.63], [3.57, 9.623, 0.283]], "O": [[7.976, 6.606, 8.52], [1.872, 4.751, 8.498], [1.564, 3.759, 2.716], [8.397, 0.637, 3.056], [8.001, 4.744, 5.687], [4.672, 8.386, 7.185], [9.614, 0.776, 10.494], [0.445, 1.264, 2.383], [6.78, 2.092, 6.408], [2.212, 0.248, 0.613], [0.845, 6.851, 7.111], [10.445, 9.576, 6.86], [2.863, 7.919, 0.147], [5.317, 9.265, 0.118], [9.281, 6.354, 3.252], [5.201, 3.717, 0.138], [7.18, 2.033, 1.23], [5.105, 1.11, 10.279], [9.198, 8.852, 9.432], [5.716, 0.695, 3.058], [7.535, 7.662, 0.336], [2.198, 9.174, 6.822], [3.34, 10.183, 9.086], [4.296, 6.475, 9.061], [6.729, 8.291, 5.419], [6.292, 8.421, 2.787], [3.112, 0.862, 3.669], [2.905, 2.464, 9.972], [1.035, 9.703, 3.404], [6.755, 8.85, 8.672], [0.757, 7.09, 9.412], [7.037, 2.863, 3.662], [8.174, 3.443, 10.126], [9.474, 9.065, 4.05], [0.423, 5.105, 5.011], [0.953, 0.617, 5.518], [9.759, 5.71, 0.606], [9.961, 4.948, 8.443], [0.45, 3.44, 0.109], [1.237, 1.2, 8.052], [10.069, 9.375, 1.37], [7.848, 10.029, 6.517], [7.392, 0.848, 9.026], [2.76, 5.409, 4.404], [5.866, 6.044, 6.926], [7.404, 5.11, 1.698], [9.46, 1.522, 7.074], [5.083, 3.721, 5.546], [3.632, 9.728, 2.121], [9.511, 3.829, 2.441], [5.45, 0.052, 7.589], [0.796, 9.739, 9.493], [4.829, 2.921, 8.293], [1.023, 7.718, 4.775], [4.588, 9.324, 4.514], [8.876, 7.048, 5.959], [4.982, 6.588, 1.023], [3.395, 6.198, 6.545], [3.679, 1.041, 6.336], [2.037, 3.115, 5.262], [2.568, 5.479, 0.277], [5.136, 6.557, 4.311], [1.015, 7.092, 2.092]], "Si": [[7.113, 1.519, 2.81], [3.815, 6.559, 10.602], [1.64, 4.238, 4.214], [4.563, 6.796, 7.525], [4.412, 10.439, 3.332], [7.866, 7.907, 9.434], [5.651, 8.048, 4.188], [0.163, 0.66, 7.003], [8.978, 5.307, 1.992], [0.686, 5.799, 8.341], [10.038, 9.832, 10.429], [4.579, 2.544, 9.825]]}}, "structure_relaxed_by_dft": {"cubic_cell_side_angstrom": 10.613, "positions_angstrom": {"Al": [[1.964, 0.201, 2.344], [0.139, 7.977, 3.211], [9.917, 10.477, 2.833], [1.081, 9.399, 5.33], [9.349, 5.681, 4.893], [7.649, 6.073, 6.928], [6.844, 3.439, 5.26], [5.889, 10.397, 9.395], [2.008, 3.954, 10.026], [6.3, 9.194, 6.965], [6.049, 7.951, 1.134], [7.822, 0.985, 7.291], [1.31, 6.885, 0.48], [0.279, 2.946, 1.866], [0.866, 8.555, 8.058], [5.005, 2.175, 6.775], [9.624, 4.389, 10.033], [8.148, 1.674, 10.352], [4.36, 5.314, 5.218], [3.709, 10.017, 7.343], [6.803, 3.803, 0.757], [1.997, 0.685, 9.529], [2.456, 1.503, 5.195], [8.521, 8.747, 5.47], [1.778, 6.405, 5.619], [3.562, 9.614, 0.276]], "O": [[7.997, 6.593, 8.532], [1.874, 4.739, 8.485], [1.568, 3.756, 2.69], [8.397, 0.639, 3.075], [8.0, 4.738, 5.696], [4.669, 8.38, 7.179], [9.611, 0.782, 10.497], [0.445, 1.265, 2.389], [6.77, 2.091, 6.41], [2.208, 0.25, 0.615], [0.854, 6.846, 7.1], [10.441, 9.579, 6.857], [2.847, 7.915, 0.146], [5.313, 9.251, 0.112], [9.266, 6.343, 3.254], [5.188, 3.715, 0.148], [7.182, 2.033, 1.237], [5.101, 1.102, 10.28], [9.198, 8.852, 9.437], [5.719, 0.692, 3.061], [7.534, 7.66, 0.348], [2.203, 9.173, 6.818], [3.34, 10.181, 9.081], [4.278, 6.471, 9.054], [6.73, 8.293, 5.407], [6.287, 8.421, 2.779], [3.116, 0.866, 3.67], [2.9, 2.455, 9.969], [1.049, 9.706, 3.414], [6.755, 8.833, 8.667], [0.752, 7.085, 9.401], [7.027, 2.869, 3.672], [8.153, 3.444, 10.122], [9.475, 9.061, 4.048], [0.422, 5.104, 4.996], [0.953, 0.626, 5.517], [9.753, 5.706, 0.594], [9.954, 4.931, 8.422], [0.437, 3.429, 0.096], [1.224, 1.215, 8.058], [10.078, 9.378, 1.38], [7.848, 10.019, 6.52], [7.391, 0.838, 9.027], [2.758, 5.411, 4.384], [5.882, 6.045, 6.937], [7.393, 5.112, 1.696], [9.443, 1.53, 7.053], [5.072, 3.717, 5.55], [3.633, 9.725, 2.114], [9.503, 3.821, 2.423], [5.45, 0.048, 7.584], [0.803, 9.735, 9.484], [4.821, 2.913, 8.292], [1.034, 7.72, 4.774], [4.58, 9.314, 4.512], [8.872, 7.046, 5.96], [4.972, 6.584, 1.021], [3.399, 6.19, 6.528], [3.673, 1.036, 6.334], [2.04, 3.122, 5.246], [2.548, 5.471, 0.268], [5.141, 6.548, 4.306], [1.008, 7.081, 2.095]], "Si": [[7.113, 1.525, 2.819], [3.798, 6.553, 10.597], [1.635, 4.24, 4.19], [4.566, 6.787, 7.518], [4.41, 10.435, 3.329], [7.872, 7.9, 9.437], [5.649, 8.042, 4.183], [0.157, 0.672, 7.001], [8.97, 5.306, 1.988], [0.685, 5.792, 8.328], [10.046, 9.832, 10.429], [4.575, 2.539, 9.828]]}}, "run_times": ["melt and quench on the learned potential PET-MAD-S 1.6, 6 runs (98 to 101 atoms): 2,888 to 3,543 s each on 4 vCPUs (Intel Xeon).", "r²SCAN+rVV10 relaxation in VASP, 6 runs (98 to 101 atoms): 196 to 472 s each on 16 vCPUs (AMD EPYC, Intel Xeon).", "r²SCAN response to a field in VASP, 4 runs (98 to 101 atoms): 432 to 685 s each on 16 vCPUs (AMD EPYC, Intel Xeon).", "r²SCAN+rVV10 force constants in VASP, 4 runs (98 to 101 atoms): 333 to 536 s each on 16 vCPUs (AMD EPYC, Intel Xeon).", "r²SCAN+rVV10 elastic constants in VASP, 5 runs (98 to 101 atoms): 475 to 720 s each on 16 vCPUs (AMD EPYC, Intel Xeon).", "HSE06 levels in VASP, 4 runs (98 to 101 atoms): 95 to 150 s each on 16 vCPUs (AMD EPYC, Intel Xeon).", "r²SCAN optical spectrum in VASP, 4 runs (98 to 101 atoms): 277 to 398 s each on 16 vCPUs (Intel Xeon).", "r²SCAN response to a field in VASP (again, by damped steps, as the Born charges had missed their sum rule) (101 atoms): 939 s on 16 vCPUs (Intel Xeon).", "r²SCAN+rVV10 elastic constants in VASP, with no result: 821 s on 16 vCPUs (AMD EPYC)."]}